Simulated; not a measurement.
{"formula": "Cr2XeF10", "space_group": "P-1", "property": "orbital make-up of the electronic states", "method": {"name": "r²SCAN+U+rVV10 (U = 1 eV on Cr), with Löwdin's projections of the states", "program": "our DFT code", "known_error": "In our tests on eleven compounds of Cr to Ni, VASP's U, which acts on other orbitals than our DFT code's, gave the d states 1 to 9 points more of the valence edge, in one made the lowest empty state another band's, and moved the d states' centre up by up to 0.4 eV and the anion's p down by up to 0.6 in the five where those were compared, while another choice of orbitals often changes a share by 10 to 60% of itself."}, "notes": ["Our DFT code projects the states on free atoms' orbitals, made orthogonal by Löwdin's method, and our own script averages over energy, so counts and shares are approximate.", "A shell's centre is the mean energy of the middle 80% of its filled states, over all its element's atoms, and its marks are the means around their 10% and 90% points. Its count includes its share of the bonds, so a formally empty shell has one too.", "What a shell has below the lowest energy that is counted, as in the 2s bands of N, O and F, is left out, so its count can be short.", "Energies are from the valence-band top, and states are counted down to −12 eV. A shell may have gaps between its marks, so its centre is a mean and needn't be a level. Weight in a distant band can pull a mark far out, and the centre too.", "The U lowers the filled states of the shell that it acts on and raises the empty ones, so these figures depend on its size.", "The shares of the highest filled and the lowest empty state are means over any states that are degenerate with them. Those within 0.3 eV can differ, since a flatter band nearby can outweigh that state.", "The rest of the states lies in shells that aren't named, such as most elements' outer s, or in no orbital, as between the atoms. Most metals' empty p shells aren't projected on, so their neighbours' counts and shares take in part of that weight.", "These states are calculated without spin–orbit coupling, which would split Xe 5p.", "The remaining notes are on the crystal's structure and ground state.", "In our tests on five chlorides and bromides, the gap in r²SCAN with a U was up to 1.5 eV too narrow. We have tested no fluoride, whose gap may be several eV too narrow.", "r²SCAN+U+rVV10 can choose the wrong magnetic order, or give one to a crystal that really has none."], "caution": "The crystal's structure or ground state is in some doubt; see the notes after the results.", "structure": {"cell": {"a": 8.357, "b": 9.118, "c": 10.274, "alpha": 77.2, "beta": 81.1, "gamma": 87.84}, "sites": [["Cr", "2i", 0.0856, 0.3406, 0.2085], ["Cr", "2i", 0.1039, 0.7443, 0.0608], ["Cr", "2i", 0.2143, 0.2522, 0.5241], ["Cr", "2i", 0.2899, 0.0802, 0.8749], ["Xe", "2i", 0.2999, 0.8784, 0.4301], ["Xe", "2i", 0.4223, 0.4843, 0.7745], ["F", "2i", 0.0554, 0.6496, 0.926], ["F", "2i", 0.0611, 0.5635, 0.1845], ["F", "2i", 0.0674, 0.1275, 0.5109], ["F", "2i", 0.0895, 0.654, 0.6744], ["F", "2i", 0.0946, 0.3886, 0.5781], ["F", "2i", 0.1066, 0.1494, 0.2291], ["F", "2i", 0.1036, 0.8394, 0.1871], ["F", "2i", 0.1306, 0.2233, 0.9204], ["F", "2i", 0.1291, 0.9287, 0.9263], ["F", "2i", 0.2213, 0.3493, 0.3395], ["F", "2i", 0.2154, 0.1389, 0.7056], ["F", "2i", 0.2541, 0.3927, 0.0827], ["F", "2i", 0.262, 0.6787, 0.4023], ["F", "2i", 0.3068, 0.7059, 0.0277], ["F", "2i", 0.3375, 0.0457, 0.0348], ["F", "2i", 0.3617, 0.0925, 0.4596], ["F", "2i", 0.405, 0.3306, 0.5222], ["F", "2i", 0.4259, 0.9627, 0.806], ["F", "2i", 0.4098, 0.7003, 0.7382], ["F", "2i", 0.4452, 0.2394, 0.8161]], "relaxed_in": "r²SCAN+U+rVV10 (U = 1 eV on Cr)", "starting_structure": "a measured one from the Crystallography Open Database"}, "values": {"filled_shells": {"Cr 3d": {"electrons_per_atom": 3.7, "centre_eV": -3.54, "lower_mark_eV": -5.9, "upper_mark_eV": -0.3}, "Xe 5p": {"electrons_per_atom": 4.6, "centre_eV": -2.64, "lower_mark_eV": -6.1, "upper_mark_eV": -0.8}, "F 2p": {"electrons_per_atom": 5.5, "centre_eV": -3.48, "lower_mark_eV": -5.6, "upper_mark_eV": -1.8}}, "shares_within_0.3_eV_of_the_valence_band_top_percent": {"Cr 3d": 51, "F 2p": 44, "Xe 5p": 2, "the rest": 4}, "shares_within_0.3_eV_of_the_conduction_band_bottom_percent": {"Cr 3d": 65, "F 2p": 31, "the rest": 4}, "shares_of_the_highest_filled_state_percent": {"Cr 3d": 50, "F 2p": 46, "Xe 5p": 1, "the rest": 3}, "shares_of_the_lowest_empty_state_percent": {"Cr 3d": 66, "F 2p": 30, "the rest": 4}, "other_spins_edge_below_the_valence_band_top_eV": 0.01, "other_spins_edge_above_the_conduction_band_bottom_eV": 0.77, "top_and_bottom_have_opposite_spins": true}, "ground_state": {"method": "r²SCAN+U+rVV10", "program": "our DFT code", "energy_above_hull_meV_per_atom": 3, "magnetic_order": "ferrimagnetic", "kind_of_order_is_decided_in_this_method": false}, "notes_on_the_results": {"notes": ["The remaining notes are on the crystal's structure and ground state.", "The magnetic order is undecided, since the lowest states are too close to rank with confidence.", "The electrons with a U may settle in several states, and this is the lowest that a search found in this cell."]}, "run_times": {"this_property": ["Our DFT code, r²SCAN+U+rVV10 single point with density of states (52 atoms, 48 k-points, 294-point k-mesh for the density of states, spin-polarised): 12 min on 16 vCPUs (AMD EPYC)."]}}